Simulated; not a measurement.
{"formula": "Fe4Pd5Ag", "space_group": "P4/mmm", "property": "electric field gradients and quadrupole couplings", "method": {"name": "r²SCAN", "program": "our DFT code", "known_error": "In our tests on 74 crystals, none a known magnet or with a U, 83 quadrupole couplings lay typically 10% from the measured ones, but small ones can be far off, and in four salts with nearly degenerate d orbitals Fe's Mössbauer splittings were mostly 1.6 to 3 times too large."}, "notes": ["The gradients are for atoms at rest. Vzz is the tensor's principal value of largest size. A coupling is the size of eQVzz/h, for the isotope's tabulated quadrupole moment Q (Stone, IAEA, INDC(NDS)-0833, 2021). A site's number counts its element's sites in the structure's order.", "The gradients are those of the magnetic state, whose order, uneven filling of the orbitals or slight distortion can give a site a gradient or an asymmetry that the structure's symmetry forbids. Where it makes a site's atoms differ, the largest is given. An NQR line leaves out the hyperfine field of that order, which would split it.", "The remaining notes are on the crystal's structure and ground state.", "r²SCAN puts the magnetic metals Cr, Fe and Co too low in energy beside many of their compounds, so one that has been made can seem unstable, most of all where that element is among its competing phases.", "r²SCAN can give a metal moments that are too large, or that the real one lacks, and can choose the wrong order."], "caution": "Some of these results are doubtful; see the notes after them.", "structure": {"cell": {"a": 2.742, "c": 18.876}, "sites": [["Fe", "2g", 0, 0, 0.0976], ["Fe", "2g", 0, 0, 0.293], ["Pd", "1c", 0.5, 0.5, 0], ["Pd", "2h", 0.5, 0.5, 0.1952], ["Pd", "2h", 0.5, 0.5, 0.3872], ["Ag", "1b", 0, 0, 0.5]], "relaxed_in": "r²SCAN", "starting_structure": "a calculated one from the Alexandria database"}, "values": {"sites": {"Fe1": {"Vzz_1e21_V_per_m2": 3.57, "asymmetry": 0.0}, "Fe2": {"Vzz_1e21_V_per_m2": 3.08, "asymmetry": 0.0}, "Pd1": {"Vzz_1e21_V_per_m2": 2.67, "asymmetry": 0.0, "Vzz_axis": "along c", "isotope": "105Pd", "quadrupole_coupling_size_MHz": 42.5, "highest_NQR_line_MHz": 12.8}, "Pd2": {"Vzz_1e21_V_per_m2": 2.2, "asymmetry": 0.0, "Vzz_axis": "along c", "isotope": "105Pd", "quadrupole_coupling_size_MHz": 35.1, "highest_NQR_line_MHz": 10.5}, "Pd3": {"Vzz_1e21_V_per_m2": 3.7, "asymmetry": 0.0, "Vzz_axis": "along c", "isotope": "105Pd", "quadrupole_coupling_size_MHz": 59.1, "highest_NQR_line_MHz": 17.7}, "Ag": {"Vzz_1e21_V_per_m2": -0.74, "asymmetry": 0.0}}}, "ground_state": {"method": "r²SCAN", "program": "our DFT code", "energy_above_hull_meV_per_atom": 14, "magnetic_order": "ferromagnetic", "kind_of_order_is_decided_in_this_method": false}, "notes_on_the_results": {"notes": ["By Löwdin's projections, Pd1's d orbitals hold 9.35 electrons, and dxy + dx²−y² − (dxz + dyz)/2 − dz² is 0.00, with z along the axis of Vzz; Pd2's d orbitals hold 9.35 electrons, and dxy + dx²−y² − (dxz + dyz)/2 − dz² is 0.00, with z along the axis of Vzz; Pd3's d orbitals hold 9.41 electrons, and dxy + dx²−y² − (dxz + dyz)/2 − dz² is +0.01, with z along the axis of Vzz. These counts move charge from anions to cations, so they compare only between sites with like neighbours, and to about 0.03 electron. A positive imbalance makes Vzz more positive, but uneven p orbitals, which aren't counted, often outweigh it.", "The gradient at Pd1, Pd2 and Pd3 is what is left of large parts that cancel. In our repeats of gradients over 0.3 × 10²¹ V/m² that passed our other checks, our DFT code's and VASP's sizes differed by over a quarter at 3 of 36 sites of Pd and 12 of 55 of Pt.", "At Fe1, Fe2 and Ag, a coarser mesh of k-points may change the gradient by up to a quarter, or by 0.04 × 10²¹ V/m² where it is small.", "The remaining notes are on the crystal's structure and ground state.", "The magnetic order is undecided, since the lowest states are too close to rank with confidence."]}, "run_times": {"this_property": ["Our DFT code, r²SCAN single point with electric field gradients, 2 runs (10 atoms, spin-polarised): 66 s (1,296 k-points) and 1.7 min (2,646 k-points) on 16 vCPUs (AMD EPYC).", "Our DFT code, r²SCAN single point (10 atoms, 676 k-points, spin-polarised): 35 s on 16 vCPUs (AMD EPYC).", "Together these used 55 vCPU-minutes."]}}